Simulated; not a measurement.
{"formula": "Hg3VSe2F6", "space_group": "C2/m", "property": "lattice thermal conductivity", "of": {"temperature_K": 300}, "method": {"name": "harmonic phonons by finite displacements in r²SCAN+U+rVV10", "program": "Our DFT code for the forces and phonopy 4.13 for the interpolation, with our own scripts for the force constants and sums", "known_error": "In our tests of r²SCAN, 11 of 136 crystals with a measured structure had an imaginary mode, and in 7 crystals whose lowest mode was at 20i to 73i cm⁻¹, VASP's lay within 9 cm⁻¹ of it."}, "notes": ["Wavevectors q are in the reciprocal axes of the conventional cell.", "The values leave out spin–orbit coupling.", "The remaining notes are on the crystal's structure and ground state.", "In our tests on five chlorides and bromides, the gap in r²SCAN with a U was up to 1.5 eV too narrow. We have tested no fluoride, whose gap may be several eV too narrow.", "r²SCAN+U+rVV10 can choose the wrong magnetic order, or give one to a crystal that really has none.", "A U can give moments to a compound with one d electron that really has none, as it does the metal SrVO₃, and VO₂, whose ions really pair.", "With a U, an order of the d orbitals can distort a crystal far more than it really does."], "caution": "Some of these results are doubtful; see the notes after them.", "structure": {"cell": {"a": 12.341, "b": 7.207, "c": 4.651, "beta": 90.42}, "sites": [["Hg", "2a", 0, 0, 0], ["Hg", "4e", 0.25, 0.25, 0], ["V", "2d", 0, 0.5, 0.5], ["Se", "4i", 0.1666, 0, 0.6997], ["F", "4i", 0.3732, 0, 0.2751], ["F", "8j", 0.0604, 0.3146, 0.2806]], "relaxed_in": "r²SCAN+U+rVV10 (U = 1 eV on V)", "starting_structure": "a calculated one, made by putting other elements into a structure from the Materials Project or the Crystallography Open Database and relaxing it with the learned potential PET-OMat"}, "values": {"conductivity_W_per_m_K": null}, "ground_state": {"method": "r²SCAN+U+rVV10", "program": "our DFT code", "energy_above_hull_meV_per_atom": 0, "magnetic_order": "ferromagnetic", "kind_of_order_is_decided_in_this_method": false}, "notes_on_the_results": {"notes": ["No conductivity was calculated, since the Boltzmann equation needs every phonon to be real.", "There are imaginary modes at 5 of the 6 wavevectors that were calculated. The lowest calculated mode is 124i cm⁻¹ at the zone-boundary point q = (1, 0, 0). It has 81% of its kinetic energy on F and 19% on Hg. F moves furthest. So the crystal would distort at 0 K, unless zero-point motion prevents it. Heat can make such a structure stable, which harmonic phonons can't show.", "Its d or f orbitals are ordered, and how its modes split depends on which of their states the search found.", "The remaining notes are on the crystal's structure and ground state.", "The crystal's relaxation moved far from the starting structure.", "The crystal's relaxation began in space group P-3m1 with 12 atoms in the primitive cell, and didn't keep that symmetry.", "The magnetic order is undecided, since the lowest states are too close to rank with confidence.", "The gap depends on the order: in r²SCAN+U+rVV10 and on the same k-points, another state, with opposed spins and no net moment, has a gap that is 0.07 eV wider."]}, "run_times": {"this_property": ["Our DFT code, r²SCAN+U+rVV10 single point, 103 runs (spin-polarised): from 27 s (12 atoms, 128 k-points) to 3.6 min (24 atoms, 64 k-points) on 16 vCPUs, summing to 3.2 h.", "Our DFT code, PBEsol+U single point, 4 runs (12 atoms, spin-polarised): from 9 s (24 k-points, light settings) to 19 s (48 k-points) on 4 vCPUs (Intel Xeon), summing to 52 s.", "Our DFT code, PBEsol+U search for the lowest filling of the orbitals, 2 runs (12 atoms, 12 k-points, spin-polarised, light settings): 11 s to 2.2 min each on 4 vCPUs (Intel Xeon).", "Our DFT code, PBEsol+U relaxation, 2 runs (12 atoms, spin-polarised): 18 s (48 k-points, 8 steps) and 18 s (168 k-points, 2 steps) on 16 vCPUs (Intel Xeon).", "Our DFT code, PBEsol+U single point with band energies, 3 runs (12 atoms, 168 k-points, spin-polarised): from 15 s (bands at 30 k-points) to 28 s (bands at 29 k-points) on 16 vCPUs, summing to 61 s.", "Our DFT code, PBEsol+U DFPT permittivity and Born charges with their ground state (12 atoms, 120 k-points, further k-points of its own for the field's response, spin-polarised): 3.1 min on 16 vCPUs (Intel Xeon).", "phonopy, phonon spectrum and thermal properties from given force constants (12 atoms): 3 s on 4 vCPUs (AMD EPYC).", "phonopy, phonon density of states from given force constants (12 atoms): 2 s on 4 vCPUs (AMD EPYC).", "Together these used 52 vCPU-hours."]}}